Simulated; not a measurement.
{"material": "amorphous Si₇₃Ti₁₇B₁₀ oxide", "family": "silicate glasses and oxynitrides", "design": {"base": "Si", "second": "Ti", "second_percent": 17, "third": "B", "third_percent": 10, "fourth": null, "fourth_percent": 0, "nitrogen": 0}, "nominal_atomic_percent": {"B": 3.39, "O": 66.1, "Si": 24.75, "Ti": 5.76}, "method": "The learned potential PET-MAD-S 1.6 cooled 6 melts of about 100 atoms (starting temperature 4200 to 4500 K) at 120 K/ps, with its pressure corrected to DFT's, to 45% of their starting temperature, and then to 300 K in a few ps. r²SCAN+rVV10 then relaxed each glass's atoms and volume at 0 K. Springs kept the hot anions from pairing. So fast a quench leaves more disorder than a real glass has, and the composition may really crystallise or unmix. VASP then calculated the cells in r²SCAN+rVV10 at one k-point, without spin. A cell counts as relaxed if no force is over 0.15 eV/Å. A learned potential proposes how the ions follow a strain or a field, and directions in which it slides are pinned. That can leave one cell's modulus a fifth too high. The moduli are Voigt's averages, an upper bound. Neighbours are counted within 1.32 times the cation's usual distance to its three nearest anions, and their means are over the cations. The mean bond length averages each kind of bond's median. The formation energy is from the elements' crystals and molecules, whose runs had their own cutoff and k-meshes, with no correction. The electrons' responses are plain r²SCAN's. The spectrum is of independent electrons on a finer mesh, with the empty bands raised by HSE06's shift. Tauc's line is fitted where α is 30,000 to 200,000 per cm, and no gap is given where it ends well below the cells' lowest transitions. The index is at 633 nm, from ε∞ in a finite field, with that spectrum's dispersion.", "check_against_measurements": {"summary": "Against measurements on dense films and bulk glasses of oxides and oxynitrides, this method's mean error, and its root-mean-square error in a change, were: density 1% low and 5% (45 cases); Young's modulus 18% low and 21% (29 cases); index 1% high and 3% (34 cases); dielectric constant κ 3% low and 37% (76 cases); Tauc gap 13% low and 23% (31 cases, and 1 with no value). Over amorphous materials of all sorts, they were 1% high and 2% for 50 bond lengths, and 1% high and 13% for 53 coordination numbers. No formation energy or thermal conductivity was compared.", "properties": {"density": {"bar": "met", "least_change_taken_as_resolved": "12%"}, "Young's modulus": {"bar": "missed, with an error in a change of 21% (23% among films), against a bar of 11% and 64% for predicting no change", "least_change_taken_as_resolved": "26%"}, "refractive index": {"bar": "missed, with an error in a change of 4.1% among films, against a bar of 3.5% and 19% for predicting no change", "least_change_taken_as_resolved": "7%"}, "dielectric constant κ": {"bar": "missed, with an error in a change of 37% (45% among films), against a bar of 15% and 90% for predicting no change", "least_change_taken_as_resolved": "57%"}, "Tauc gap": {"bar": "missed, with an error in a change of 23%, against a bar of 9% and 39% for predicting no change", "least_change_taken_as_resolved": "26%"}, "mean bond length": {"bar": "missed, with an error in a change of 2.7% among films, against a bar of 2% and 22% for predicting no change", "least_change_taken_as_resolved": "4%"}, "mean coordination number": {"bar": "missed, with an error in a change of 13% (15% among films), against a bar of 10% and 69% for predicting no change", "least_change_taken_as_resolved": "17%"}}}, "density_g_per_cm3": {"mean": 2.409, "standard_error": 0.048, "cells": 6}, "youngs_modulus_gpa": {"mean": 58.989, "standard_error": 2.545, "cells": 6}, "refractive_index": {"mean": 1.59, "standard_error": 0.018, "cells": 4}, "static_dielectric_constant": {"mean": 5.086, "standard_error": 0.223, "cells": 4}, "tauc_gap_ev": {"mean": 4.905, "standard_error": 0.193, "cells": 4}, "mean_coordination": {"mean": 4.0, "standard_error": 0.02, "cells": 6}, "mean_bond_length_angstrom": {"mean": 1.642, "standard_error": 0.003, "cells": 6}, "formation_energy_ev_per_atom": {"mean": -2.964, "standard_error": 0.008, "cells": 6}, "reuss_lower_bound_on_youngs_modulus_gpa": 50.033, "neighbours": {"B": {"O": {"number": 3.05, "median_distance_angstrom": 1.373}}, "O": {"B": {"number": 0.153, "median_distance_angstrom": 1.373}, "Si": {"number": 1.5, "median_distance_angstrom": 1.62}, "Ti": {"number": 0.397, "median_distance_angstrom": 1.831}}, "Si": {"O": {"number": 4.007, "median_distance_angstrom": 1.62}}, "Ti": {"O": {"number": 4.514, "median_distance_angstrom": 1.831}}}, "spectrum": {"note": "Near and below the gap it includes the defect states that so fast a quench leaves.", "photon_energy_ev": [3.9, 4.4, 4.9, 5.4, 5.9, 6.4, 6.9, 7.4, 7.9], "epsilon_2": [0.0, 0.005, 0.064, 0.206, 0.802, 1.231, 1.098, 1.121, 1.057]}, "notes_on_the_results": {"remarks": ["HSE06's highest filled and lowest empty levels at Γ, which may be a defect's, lie 4.43, 4.13, 4.47, 3.86 eV apart in the cells. It puts the six levels on each side of the gap 1.32 eV further apart, on average, than r²SCAN does.", "Tauc's line is fitted to the cells' mean r²SCAN spectrum of independent electrons, raised by that much, where α is 30,000 to 200,000 cm⁻¹. α first reaches 10,000 cm⁻¹ at 5.05 eV and 100,000 cm⁻¹ at 5.75 eV.", "The cells' own indices are 1.612, 1.616, 1.538, 1.593, and those cells' mean density is 2.414 g/cm³."]}, "run_times": ["melt and quench on the learned potential PET-MAD-S 1.6 (with VASP's single points, to correct its pressure), 6 runs (97 to 103 atoms): 7,394 to 7,955 s each on 4 vCPUs (AMD EPYC, Intel Xeon).", "r²SCAN+rVV10 relaxation in VASP, 6 runs (97 to 103 atoms): 425 to 1,317 s each on 16 vCPUs (AMD EPYC).", "r²SCAN response to a field in VASP, 4 runs (97 to 103 atoms): 1,004 to 1,647 s each on 16 vCPUs (AMD EPYC, Intel Xeon).", "r²SCAN+rVV10 force constants in VASP, 4 runs (97 to 103 atoms): 687 to 1,005 s each on 16 vCPUs (AMD EPYC).", "r²SCAN+rVV10 elastic constants in VASP, 6 runs (97 to 103 atoms): 813 to 1,716 s each on 16 vCPUs (AMD EPYC, Intel Xeon).", "HSE06 levels in VASP, 4 runs (97 to 103 atoms): 143 to 294 s each on 16 vCPUs (AMD EPYC, Intel Xeon).", "r²SCAN optical spectrum in VASP, 4 runs (97 to 103 atoms): 416 to 767 s each on 16 vCPUs (AMD EPYC, Intel Xeon).", "r²SCAN response to a field in VASP (again, by damped steps, as the Born charges had missed their sum rule), 3 runs (97 to 103 atoms): 2,456 to 3,019 s each on 16 vCPUs (AMD EPYC)."]}